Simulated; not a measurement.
{"formula": "Ba2Ag5Au12", "space_group": "R-3m", "property": "electric field gradients and quadrupole couplings", "method": {"name": "r²SCAN", "program": "dft", "known_error": "These runs use's own PAW data, which differ from the ground state's."}, "notes": ["The gradients are for atoms at rest. Vzz is the tensor's principal value of largest size. A coupling is the size of eQVzz/h, for the isotope's tabulated quadrupole moment Q (Stone, IAEA, INDC(NDS)-0833, 2021). A site's number counts its element's sites in the structure's order.", "Spin–orbit coupling is left out, which can move the gradients at and beside Au. In our tests it moved some heavy elements' by next to nothing, and Bi's in Bi₂Se₃ by over half."], "caution": "Some of these results are doubtful; see the notes after them.", "structure": {"cell": {"a": 9.737, "c": 14.16}, "sites": [["Ba", "6c", 0, 0, 0.3452], ["Ag", "6c", 0, 0, 0.0969], ["Ag", "9d", 0.5, 0, 0.5], ["Au", "18f", 0.3014, 0, 0], ["Au", "18h", 0.1652, 0.8348, 0.1784]], "relaxed_in": "r²SCAN", "starting_structure": "a calculated one from the Alexandria database"}, "values": {"sites": {"Ba": {"Vzz_1e21_V_per_m2": 7.45, "asymmetry": 0.0, "isotope": "137Ba", "quadrupole_coupling_size_MHz": 42.5, "highest_NQR_line_MHz": 21.2}, "Ag1": {"Vzz_1e21_V_per_m2": 4.55, "asymmetry": 0.0}, "Ag2": {"Vzz_1e21_V_per_m2": 7.3, "asymmetry": 0.72}, "Au1": {"Vzz_1e21_V_per_m2": -16.8, "asymmetry": 0.22, "Vzz_axis": "along c", "isotope": "197Au", "quadrupole_coupling_size_MHz": 222, "highest_NQR_line_MHz": 112}, "Au2": {"Vzz_1e21_V_per_m2": -20.3, "asymmetry": 0.96, "Vzz_axis": "at right angles to c", "isotope": "197Au", "quadrupole_coupling_size_MHz": 269, "highest_NQR_line_MHz": 154}}}, "ground_state": {"method": "r²SCAN", "program": "dft", "energy_above_hull_meV_per_atom": 22, "magnetic_order": "none"}, "notes_on_the_results": {"notes": ["By Löwdin's projections in the DFT code, Au1's d orbitals hold 9.78 electrons, and dxy + dx²−y² − (dxz + dyz)/2 − dz² is +0.02, with z along the axis of Vzz; Au2's d orbitals hold 9.75 electrons, and dxy + dx²−y² − (dxz + dyz)/2 − dz² is +0.02, with z along the axis of Vzz. These counts move charge from anions to cations, so they compare only between sites with like neighbours, and to about 0.03 electron. A positive imbalance makes Vzz more positive, but uneven p orbitals, which aren't counted, often outweigh it.", "The gradient at Au1 and Au2 is less sure than the known error says. Those of linear gold(I) were 11 to 38% too small, and those of square-planar gold(III) up to 1.9 mm/s off, most of all where the measured one is near zero.", "At Ba, Ag1 and Ag2, a coarser mesh of k-points may change the gradient by up to a quarter, or by 0.04 × 10²¹ V/m² where it is small.", "Where the asymmetry is near 1, Vzz's sign and axis say little."]}, "run_times": {"this_property": ["r²SCAN single point with electric field gradients (19 atoms, 9×9×9 k-mesh): 45 s on 16 vCPUs (Intel Xeon).", "r²SCAN single point with electric field gradients on a coarser k-mesh as a check (19 atoms, 256 k-points): 98 s on 4 vCPUs (Intel Xeon).", "r²SCAN single point (19 atoms, 256 k-points): 46 s on 16 vCPUs (Intel Xeon).", "Together these used 31 vCPU-minutes."]}}